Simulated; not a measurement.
{"formula": "CaLa2Ni", "space_group": "Cmcm", "property": "orbital make-up of the electronic states", "method": {"name": "r²SCAN, with Löwdin's projections of the states", "program": "our DFT code", "known_error": "In our tests on 61 crystals, our DFT code and VASP agreed within 0.05 eV on a centre and 1 point on a share nine times in ten, but another choice of orbitals often changes a share by 10 to 60% of itself, and typically moves a centre by 0.1 eV, or by 0.3 for an early metal's d and 0.7 for a metal's p."}, "notes": ["Our DFT code projects the states on free atoms' orbitals, made orthogonal by Löwdin's method, and our own script averages over energy, so counts and shares are approximate.", "A shell's centre is the mean energy of the middle 80% of its filled states, over all its element's atoms, and its marks are the means around their 10% and 90% points. Its count includes its share of the bonds, so a formally empty shell has one too.", "Energies are from the Fermi level, and states are counted down to −12 eV, or −17 for La 5d. A shell may have gaps between its marks, so its centre is a mean and needn't be a level. Weight in a distant band can pull a mark far out, and the centre too.", "Densities of states are of both spins, and are converged to about 5%, except beside narrow peaks and in dips. Those at the Fermi level are averaged over about 0.1 eV, so beside a steep edge they take in its tail.", "The rest of the states lies in shells that aren't named, such as most elements' outer s, or in no orbital, as between the atoms. Most metals' empty p shells aren't projected on, so their neighbours' counts and shares take in part of that weight.", "The empty d shell of Ca is projected on for the shares, and not for the counts.", "The d shells of Ca and La are wide enough to take in part of the neighbours' states, so their weight in the filled states and at the Fermi level can be too high.", "The f shell of La is empty in the free atom, so its count is mixed in from other states, and its weight in the filled states and at the Fermi level depends much on the projection."], "values": {"filled_shells": {"La 5d": {"electrons_per_atom": 2.6, "centre_eV": -1.38, "lower_mark_eV": -2.8, "upper_mark_eV": -0.2}, "La 4f": {"electrons_per_atom": 0.1, "centre_eV": -1.31, "lower_mark_eV": -2.4, "upper_mark_eV": -0.2}, "Ni 3d": {"electrons_per_atom": 8.8, "centre_eV": -1.91, "lower_mark_eV": -2.2, "upper_mark_eV": -1.3}}, "states_at_the_fermi_level_per_eV_per_atom": 0.8, "mean_states_per_eV_per_atom_in_ranges_from_the_fermi_level": {"−1.5 to 0 eV": 0.94, "−0.3 to 0 eV": 0.89, "0 to 0.3 eV": 0.99, "0 to 1.5 eV": 1.19}, "shares_at_the_fermi_level_percent": {"La 5d": 55, "Ca 3d": 17, "Ni 3d": 9, "La 4f": 5, "the rest": 15}, "states_at_the_fermi_level_per_eV_per_atom_of_its_element": {"Ca 3d": 0.53, "La 5d": 0.87, "La 4f": 0.084, "Ni 3d": 0.29}}, "structure": {"cell": {"a": 5.011, "b": 12.492, "c": 7.732}, "sites": [["Ca", "4c", 0, 0.0362, 0.25], ["La", "8f", 0, 0.3396, 0.0355], ["Ni", "4c", 0, 0.7946, 0.25]], "relaxed_in": "r²SCAN", "starting_structure": "a calculated one from the Alexandria database"}, "ground_state": {"method": "r²SCAN", "program": "our DFT code", "energy_above_hull_meV_per_atom": 60, "magnetic_order": "none"}, "notes_on_the_results": {"notes": ["Within 1.5 eV of the Fermi level the density of states, per eV and atom and averaged over about 0.1 eV, is highest (1.68) at the upper end of that range. Within 1.5 eV of the Fermi level it is lowest (0.59) at −1.05 eV."]}, "run_times": {"this_property": ["Our DFT code, r²SCAN single point with density of states, 2 runs (8 atoms, 320 k-points, 1,764-point k-mesh for the density of states): 38 to 39 s each on 16 vCPUs (AMD EPYC).", "Of these, the runs added for the analysis of the shells (methods run: r²SCAN) used 10 vCPU-minutes.", "Of these, the runs added for the analysis of the Fermi level (methods run: r²SCAN) used 10 vCPU-minutes.", "A calculation may also rest on runs that weren't added for it."]}}